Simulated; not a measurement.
{"material": "Fm-3m SrF₂(111) on monolayer ZrS₂", "what": "A dielectric film's permittivity, and the inverse capacitance of its ideal interface, calculated in r²SCAN+rVV10", "check_against_measurements": "The interface capacitance from this method failed its check against measurements, so it is only an ideal, abrupt interface's and shouldn't be taken for a real device's. On six measured capacitors it did worse than guessing, being about 60 m²/F too low for two of amorphous Al₂O₃, for which sapphire stood in, and from 7 too low to 9 too high for the others. The permittivities were far better than guessing, but also missed the bars that were set beforehand: the static one through a few crystals with soft modes, and the electronic one narrowly.", "cell": {"method": "Both lattices are from r²SCAN+rVV10 in VASP, and the channel is strained to fit the film. This is the pair's smallest fit, whose faces needn't be those that would grow. The learned potential PET-MAD, with D3's dispersion, relaxed 32 placings and chose the endings and how the two lie, on a thicker channel that was then cut to one layer. r²SCAN+rVV10 in our DFT code then relaxed the stack to 0.01 eV/Å, within any symmetry that it nearly had, and with the channel's furthest plane of atoms held where that potential left it. The DFT runs have no spin. It wasn't searched for unstable modes, and nothing tests whether the two would react.", "film": {"bulk_lattice_lengths_A": [5.774, 5.774, 5.774], "atoms": 147, "thickness_between_outer_atoms_A": 21.5, "plane_at_the_interface_before_relaxing": "7 F"}, "channel": {"bulk_lattice_lengths_A": [3.678, 3.678, 5.856], "atoms": 27, "thickness_between_outer_atoms_A": 3.0, "plane_at_the_interface_before_relaxing": "9 S", "strain_in_the_plane": "−2.1% and −2.1%"}, "shortest_distance_across": "2.93 Å, from the channel's S to the film's F"}, "warnings": ["The film meets the channel with a bare cut of its crystal, whose atoms lack neighbours. A real, passivated face may lie further off, and each Å of vacuum adds 11.3 m²/F."], "definitions": "The permittivity is along the film's normal. For a film of thickness t, 1/C per area is t/(ε ε₀) plus this one interface's inverse capacitance, and a capacitor's other interface adds its own. t counts from where the film would begin if all its atoms had the density of its middle, and each Å by which that plane is moved into the film adds 11.29/ε m²/F. A negative value only means that the film acts thinner than t. The added oxide thickness is the same quantity in Å of SiO₂. The channel's quantum capacitance is left out, and is a further term in series, which can be far larger. Here t counts from 1.84 Å above the channel's highest atom. Our DFT code's own output counts t from the input's dielectric_boundary, midway between the two sides, so it prints another value.", "with_relaxed_ions": {"method": "r²SCAN+rVV10, on 4×4 k-points with 0.026 eV of Fermi–Dirac smearing. A charged sheet over the film draws in 3×10¹² electrons per cm², and the values come from a straight line through the potential's change in the film. The ions relax in its field, at 0 K, with the film free along its normal and in shear but clamped in its plane. Constant forces cancel those that the first relaxation left.", "program": "Our DFT code (PAW, 500 eV)", "known_error": "The permittivity was a median of 4% from measurements at room temperature, on 39 crystals, but four of the five measured above 30 came out 18 to 110% too high. The inverse capacitance failed its check, and in trials on about 40 stacks a thicker film, a tighter relaxation or an electrode's finer k-mesh moved it by up to 0.8 m²/F, but for one that then fell into another structure.", "errors_from_the_lines_bend_and_any_leak_alone": {"permittivity": 0.009, "inverse_capacitance_m2_per_F": 0.03}, "static_permittivity": 6.39, "inverse_interface_capacitance_m2_per_F": 5.7, "added_oxide_thickness_A": 2.0}, "with_frozen_ions": {"method": "r²SCAN+rVV10, on 4×4 k-points with 0.026 eV of Fermi–Dirac smearing. A charged sheet over the film draws in 3×10¹² electrons per cm², and the values come from a straight line through the potential's change in the film. The ions are frozen.", "program": "Our DFT code (PAW, 500 eV)", "known_error": "The permittivity was 5% too high on average, against 36 measured crystals. This inverse capacitance wasn't compared with measurements. A k-mesh twice as fine moved it by up to 0.3 m²/F on ten electrodes. VASP repeated it within 0.5 on five of the six stacks that had a value in both codes.", "errors_from_the_lines_bend_and_any_leak_alone": {"permittivity": 0.0006, "inverse_capacitance_m2_per_F": 0.02}, "electronic_permittivity": 2.18, "inverse_interface_capacitance_m2_per_F": 9.1, "added_oxide_thickness_A": 3.1}, "bulk_crystal": {"method": "The dielectric response of the film's bulk crystal in r²SCAN+rVV10, along the film's normal, at 0 K and in a fixed cell", "program": "our DFT code", "known_error": "Against measurements, the electronic value was 5% too high on average (41 crystals). The static one was a median of 5% off (43), but up to 60% too high where a mode is soft, and over three times too high in rutile.", "pressure_at_this_lattice_GPa": -0.4, "static_permittivity": 6.49, "electronic_permittivity": 2.18}, "structure": {"about": "As relaxed above. The first 147 atoms are the film's.", "cell_in_the_plane_A": [[-2.041, 10.607], [-8.165, -7.072]], "symbols": "F Sr F F Sr F F Sr F F Sr F F Sr F F Sr F F Sr F F Sr F F Sr F F Sr F F Sr F F Sr F F Sr F F Sr F F Sr F F Sr F F Sr F F Sr F F Sr F F Sr F F Sr F F Sr F F Sr F F Sr F F Sr F F Sr F F Sr F F Sr F F Sr F F Sr F F Sr F F Sr F F Sr F F Sr F F Sr F F Sr F F Sr F F Sr F F Sr F F Sr F F Sr F F Sr F F Sr F F Sr F F Sr F F Sr F F Sr F F Sr F F Sr F S Zr S S Zr S S Zr S S Zr S S Zr S S Zr S S Zr S S Zr S S Zr S", "positions_A": "-6.13 -1.19 33.23; -6.13 -3.55 32.43; -4.09 -2.37 31.59; -6.13 -3.55 29.95; -4.09 -2.37 29.11; -6.13 -1.19 28.28; -4.09 -2.37 26.62; -6.13 -1.19 25.79; -6.13 -3.55 24.96; -6.13 -1.19 23.30; -6.13 -3.55 22.47; -4.09 -2.37 21.64; -6.13 -3.55 19.97; -4.09 -2.37 19.14; -6.13 -1.20 18.32; -4.09 -2.37 16.65; -6.13 -1.20 15.82; -6.12 -3.55 14.98; -6.12 -1.20 13.35; -6.12 -3.55 12.51; -4.09 -2.37 11.70; -8.17 2.34 33.23; -8.17 -0.02 32.43; -6.13 1.16 31.59; -8.17 -0.02 29.95; -6.13 1.16 29.11; -8.17 2.34 28.28; -6.13 1.16 26.62; -8.17 2.34 25.79; -8.17 -0.02 24.96; -8.17 2.34 23.30; -8.17 -0.02 22.47; -6.13 1.16 21.64; -8.17 -0.02 19.97; -6.13 1.16 19.15; -8.17 2.34 18.32; -6.13 1.16 16.65; -8.17 2.34 15.82; -8.17 -0.02 14.98; -8.17 2.34 13.35; -8.17 -0.01 12.51; -6.13 1.15 11.72; -4.09 2.34 33.23; -4.09 -0.02 32.43; -2.04 1.16 31.59; -4.09 -0.02 29.95; -2.04 1.16 29.11; -4.09 2.34 28.28; -2.04 1.16 26.62; -4.09 2.34 25.79; -4.09 -0.02 24.96; -4.09 2.34 23.30; -4.09 -0.02 22.47; -2.04 1.16 21.64; -4.09 -0.02 19.97; -2.04 1.16 19.14; -4.09 2.34 18.32; -2.04 1.16 16.65; -4.09 2.34 15.82; -4.09 -0.02 14.98; -4.09 2.33 13.35; -4.09 -0.02 12.51; -2.02 1.16 11.76; -6.13 5.88 33.23; -6.13 3.52 32.43; -4.09 4.70 31.59; -6.13 3.52 29.95; -4.09 4.70 29.11; -6.13 5.88 28.28; -4.09 4.70 26.62; -6.13 5.88 25.79; -6.13 3.52 24.96; -6.13 5.88 23.30; -6.13 3.52 22.47; -4.09 4.70 21.64; -6.13 3.52 19.97; -4.09 4.70 19.14; -6.13 5.88 18.32; -4.08 4.70 16.65; -6.13 5.88 15.82; -6.13 3.52 14.98; -6.13 5.88 13.35; -6.13 3.51 12.51; -4.10 4.68 11.76; -8.17 -4.73 33.23; -10.21 3.52 32.43; -8.17 4.70 31.59; -8.17 -7.09 29.95; -8.17 4.70 29.11; -8.17 -4.73 28.28; -8.17 4.70 26.62; -8.17 -4.73 25.79; 0.00 -0.02 24.96; -8.17 -4.73 23.30; 0.00 -0.02 22.47; -8.17 4.70 21.64; 0.00 -0.02 19.97; -8.17 4.70 19.15; -8.17 -4.73 18.32; -8.17 4.70 16.65; -8.16 -4.73 15.82; -10.21 3.52 14.98; -8.16 -4.73 13.35; -10.20 3.52 12.51; -8.16 4.70 11.72; -2.04 5.88 33.23; -2.04 3.52 32.43; -8.17 -2.37 31.59; -2.04 3.52 29.95; -8.17 -2.37 29.11; -2.04 5.88 28.28; -8.17 -2.37 26.62; -2.04 5.88 25.79; -2.04 3.52 24.96; -2.04 5.88 23.30; -2.04 3.52 22.47; -8.17 -2.37 21.64; -2.04 3.52 19.97; -8.17 -2.37 19.14; -2.04 5.88 18.32; -8.17 -2.37 16.65; -2.05 5.88 15.82; -2.04 3.52 14.99; -2.05 5.88 13.35; -2.04 3.52 12.53; -8.17 -2.35 11.76; -2.04 -1.19 33.23; -4.09 7.06 32.43; -2.04 8.23 31.59; -4.09 7.06 29.95; -2.04 8.23 29.11; -2.04 -1.19 28.28; -2.04 8.23 26.62; -2.04 -1.19 25.79; -4.09 7.06 24.96; -2.04 -1.19 23.30; -4.09 7.06 22.47; -2.04 8.23 21.64; -4.09 7.06 19.97; -2.04 8.23 19.15; -2.04 -1.19 18.32; -2.04 8.23 16.65; -2.04 -1.19 15.82; -4.09 7.06 14.98; -2.05 -1.20 13.35; -4.09 7.06 12.51; -2.05 8.24 11.72; -5.47 4.71 6.03; -7.49 4.31 7.53; -6.80 6.28 9.00; -4.09 -2.37 6.03; -6.13 -2.77 7.51; -5.44 -0.81 9.00; -4.78 1.16 6.03; -6.80 0.77 7.53; -6.11 2.75 8.99; -2.72 7.07 6.03; -4.76 6.66 7.51; -4.09 8.63 9.00; -1.36 -0.04 6.03; -3.41 -0.41 7.51; -2.73 1.57 8.95; -2.04 3.52 6.00; -4.08 3.13 7.48; -3.39 5.09 8.95; -8.17 2.34 6.06; -2.04 9.02 7.53; -9.55 3.92 8.99; -6.80 -4.74 6.03; -0.69 1.94 7.48; -8.18 -3.17 8.95; -7.47 -1.18 6.03; -1.36 5.48 7.48; -8.85 0.36 8.99"}, "run_times": ["structure search with the learned potential PET-MAD and D3 (201 atoms): 199 s on 16 vCPUs (AMD EPYC).", "r²SCAN+rVV10 relaxation of the stack in our DFT code (174 atoms): 713 s on 16 vCPUs (Intel Xeon).", "r²SCAN+rVV10 gating of the stack with frozen ions in our DFT code (174 atoms): 639 s on 16 vCPUs (AMD EPYC).", "r²SCAN+rVV10 gating of the stack with relaxed ions in our DFT code (174 atoms): 980 s on 32 vCPUs (AMD EPYC).", "r²SCAN+rVV10 dielectric response of the bulk crystal in our DFT code (3 atoms): 11 s on 16 vCPUs (AMD EPYC)."]}